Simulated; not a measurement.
{"property": "hyperfine couplings of a paramagnetic defect, as ESR and ENDOR would see them", "host": "β-Si₃N₄", "formula": "Si3N4", "defect": "O on a site of N next to a vacancy of N", "symbol": "O_N–v_N", "charge": -1, "spin_S": "1/2", "lies_on": "site 1 of N's 2 kinds (3 Si at a mean 1.73 Å in the crystal) and site 2 of N's 2 kinds (3 Si at a mean 1.74 Å in the crystal)", "method": "Every coupling is calculated by DFT, and not measured, in the plane-wave PAW program VASP 6.6.1 (a patched build), with the tensors as in Szász, Hornos, Marsman and Gali (Phys. Rev. B 88, 075202). Each is under its method's name: the screened hybrid HSE06; DD-PBE0, an unscreened hybrid with a share of 1/ε∞ = 0.248 of exact exchange (with ε∞ from r²SCAN in our DFT code); the meta-GGA r²SCAN; or the GGA PBEsol. With less exact exchange a trapped carrier tends to spread further. The cell has 168 sites, on r²SCAN's lattice from our DFT code, with the Γ point alone, a cutoff of 400 eV and the PAW files N, O and Si_GW. The starting structure and the spin came from an earlier search over sites, shapes and spins, in r²SCAN and HSE06 in our DFT code. HSE06 relaxed it at that spin, aiming at forces under 0.05 eV/Å. Each method was then made self-consistent at that one structure and spin, from HSE06's orbitals. The contact term includes VASP's perturbative term for the core's polarisation at N and O, which VASP finds with a GGA's potential in every method. It leaves out the frozen core's polarisation at Si. The calculation is scalar-relativistic, with no spin–orbit coupling, and so has no g shift and no orbital term. It has no vibrations either. Nuclear spins, moments and abundances are from EasySpin's table, after Stone (IAEA INDC(NDS)-0658 and 0650).", "lab_check": "For nuclei other than transition-metal guests' own, the method passed its check against 73 measured couplings of 45 centres: HSE06's median error in a coupling's size was 7%, with 65 within 30%. DD-PBE0's was 7%, r²SCAN's 10% and PBEsol's 19%. HSE06's median error in 16 measured quadrupole couplings' sizes was 8%, and 58 of 71 centres had the point group of their source's model. Signs weren't checked, and many of the measured values were read from abstracts or from others' tables. Another 8 measured centres have no finished calculation.", "known_error": "In tests in HSE06 on a few centres, the largest coupling of the atom with the most spin changed by up to 7% in a cell twice as large (5 centres, in SiC, AlN, Si₃N₄ and HfO₂), by up to 3% with a higher cutoff and finer grids (9 centres), and by under 1% when relaxed further (10). In the first two of those tests, weaker couplings changed by up to 11% and 6%. All of those were at the Γ point. For five more centres in smaller cells of InGaZnO₄, In₂O₃ and ZnO, three of them at a mean-value point, the higher cutoff and finer grids changed none by over 4%. In narrower gaps the spin reaches further, and the errors are larger: for Se⁺ in Si, in PBEsol, 512 sites on a mesh changed the nearest Si's coupling by about 20%, and a weaker one by over a factor of two. Each PAW file was tested on a few small radicals or free ions, against all-electron X2C in PySCF in the same functional, with the coupling's operator by our own code. Each isotope below has VASP's error in a for the worst test with s-like spin, and for the worst with pure p or d spin, whose a comes from polarisation alone, where there was such a test. Those errors are percentages of the all-electron HSE06 value, and a positive one lies on the side away from zero. With p or d spin, much of r²SCAN's and PBEsol's difference from HSE06 in a is this error in the core's treatment, so b and the atoms' spins compare the functionals more fairly. The field gradients weren't tested in that way. Quadrupole couplings of B, Zn, Ga, Ge and In may be somewhat off. Searching 61 defects again, with three times the random moves, found a lower state at 7 of their 183 stable charges (4%).", "definitions": "Couplings are for H = S·A·I, with the state's whole spin S, and include the sign of the isotope's magnetic moment. The isotropic part a is the contact term. The axial part b is half of the dipolar principal value of largest size, so an axial tensor has a + 2b along its axis and a − b across it. At g = 2, 28.0 MHz splits a line by 1 mT. Vzz is the electric field gradient's principal value of largest size, and η is |Vxx − Vyy|/|Vzz|. In the methods other than HSE06, b and Vzz are from the principal values whose axes lie nearest to HSE06's. An atom's spin is the net spin, in electrons, of all the space that is nearer to it than to any other atom, so a vacancy's is shared among its neighbours. The parts by angular momentum are those within its PAW sphere, which misses much of a diffuse orbital and can take in some of a neighbour's. Places are in Å from the defect's middle. They and the axes are in the Cartesian frame of the primitive cell below. A small v is a vacancy.", "structure_in_HSE06": {"in_words": "One O lies on a 3-fold site of N, with 2 Si at 1.64 to 1.65 Å. A 3-fold site of N is empty, 2.95 Å from the O. Of the host's other atoms, these have drawn together: Si–Si from 3.05 to 2.33 Å and Si–Si from 3.05 to 2.33 Å.", "atoms_as_element_x_y_z_spin": ["O -0.67 1.31 0.00 0.03", "Si -0.37 -1.44 0.00 0.60", "Si 0.89 1.84 0.00 0.01", "Si -2.08 2.17 0.00 0.00", "Si 1.36 -1.74 1.53 0.04", "Si 1.36 -1.74 -1.53 0.04"]}, "spin_on_all_atoms_by_element": {"HSE06": {"N": 0.24, "O": 0.03, "Si": 0.73}, "DD-PBE0": {"N": 0.24, "O": 0.03, "Si": 0.73}, "r²SCAN": {"N": 0.24, "O": 0.03, "Si": 0.73}, "PBEsol": {"N": 0.26, "O": 0.03, "Si": 0.71}}, "isotopes": {"¹⁷O": {"I": "5/2", "γ/2π_MHz/T": -5.774, "Q_barn": -0.0256, "natural_abundance_percent": 0.038, "tests_on_radicals": {"with s-like spin": {"all_electron_a_in_HSE06_MHz": -275, "VASP's_error_percent": {"HSE06": 3, "r²SCAN": 15, "PBEsol": 6}}, "with pure p spin": {"all_electron_a_in_HSE06_MHz": -58.8, "VASP's_error_percent": {"HSE06": 5, "r²SCAN": 69, "PBEsol": 19}}, "VASP's_error_in_b_in_HSE06_percent": 2}}, "²⁹Si": {"I": "1/2", "γ/2π_MHz/T": -8.465, "natural_abundance_percent": 4.6832, "tests_on_radicals": {"with s-like spin": {"all_electron_a_in_HSE06_MHz": -416, "VASP's_error_percent": {"HSE06": 1, "r²SCAN": -5, "PBEsol": 2}}, "with pure p spin": {"all_electron_a_in_HSE06_MHz": -145, "VASP's_error_percent": {"HSE06": 3, "r²SCAN": -15, "PBEsol": 8}}, "VASP's_error_in_b_in_HSE06_percent": -1}}, "¹⁴N": {"I": "1", "γ/2π_MHz/T": 3.078, "Q_barn": 0.02044, "natural_abundance_percent": 99.632, "tests_on_radicals": {"with s-like spin": {"all_electron_a_in_HSE06_MHz": 127, "VASP's_error_percent": {"HSE06": 2, "r²SCAN": 13, "PBEsol": 5}}, "with pure p spin": {"all_electron_a_in_HSE06_MHz": 26.2, "VASP's_error_percent": {"HSE06": 6, "r²SCAN": 67, "PBEsol": 22}}, "VASP's_error_in_b_in_HSE06_percent": 3}}}, "about_the_shells": "No symmetry was imposed on the runs. The approximate point group has those of the crystal's operations that keep the nearby atoms within 0.07 Å (0.2 Å in a flexible network, if its bonds match), and the main spins and their couplings within 15%, in HSE06 or on a mesh if one was run. Spins and tensors are averaged over it, since the supercell and its k-point often have less symmetry than the defect. Where they split like nuclei by more than that, the group found is too low. A shell is the nuclei of one element that lie about as far from the defect's middle and whose principal values match within about 5% of the largest, by symmetry or by chance. Its values are their mean, and its place, neighbours and axis are those of one of them. Only the defect's own atoms, those with the most spin and the most strongly coupled are given, and none that lies nearly as close to the defect's image in the next cell. The values are for one frozen structure, whose spin can be gathered on fewer atoms than ESR finds. A real centre that hops or tunnels between like distortions shows their average, and one on another of the host's sites may differ.", "approximate_point_group": "Cs", "shells": [{"nucleus": "¹⁷O", "count": 1, "role": "the defect's own", "place_Å": "-0.67 1.31 0.00", "from_the_nearest_atom_with_the_most_spin_Å": 2.77, "neighbours": "2 Si at 1.64 to 1.65 Å", "spin_on_each_atom": {"HSE06": 0.028, "DD-PBE0": 0.028, "r²SCAN": 0.027, "PBEsol": 0.029}, "spin_in_its_sphere_in_HSE06": {"s": 0.002, "p": 0.009}, "isotropic_a_MHz": {"HSE06": -23.2, "DD-PBE0": -23.2, "r²SCAN": -25.4, "PBEsol": -23.0}, "core's_part_of_a_in_HSE06_MHz": 1.15, "axial_b_MHz": {"HSE06": -2.05, "DD-PBE0": -2.07, "r²SCAN": -2.24, "PBEsol": -2.11}, "principal_values_in_HSE06_MHz": [-27.3, -21.2, -21.1], "axis_of_b_in_HSE06": "-0.25 0.97 0.00", "quadrupole_coupling_eQVzz/h_MHz": {"HSE06": -5.42, "DD-PBE0": -5.42, "r²SCAN": -5.27, "PBEsol": -5.07}, "η_in_HSE06": 0.42}, {"nucleus": "²⁹Si", "count": 1, "role": "the one with the most spin in HSE06", "place_Å": "-0.37 -1.44 0.00", "neighbours": "2 N at 1.90 to 1.91 Å and 2 Si at 2.33 Å", "spin_on_each_atom": {"HSE06": 0.605, "DD-PBE0": 0.604, "r²SCAN": 0.611, "PBEsol": 0.559}, "spin_in_its_sphere_in_HSE06": {"s": 0.031, "p": 0.208, "d": 0.006}, "isotropic_a_MHz": {"HSE06": -252, "DD-PBE0": -251, "r²SCAN": -306, "PBEsol": -218}, "axial_b_MHz": {"HSE06": -70.1, "DD-PBE0": -70.2, "r²SCAN": -70.2, "PBEsol": -66.0}, "principal_values_in_HSE06_MHz": [-392, -182, -181], "axis_of_b_in_HSE06": "0.13 0.99 0.00"}, {"nucleus": "²⁹Si", "count": 2, "place_Å": "1.36 -1.74 1.53", "from_the_nearest_atom_with_the_most_spin_Å": 2.33, "neighbours": "3 N at 1.73 to 1.78 Å and 1 Si at 2.33 Å", "spin_on_each_atom": {"HSE06": 0.04, "DD-PBE0": 0.04, "r²SCAN": 0.034, "PBEsol": 0.044}, "spin_in_its_sphere_in_HSE06": {"s": -0.004, "p": -0.003, "d": 0.007}, "isotropic_a_MHz": {"HSE06": 34.3, "DD-PBE0": 34.4, "r²SCAN": 38.6, "PBEsol": 23.1}, "axial_b_MHz": {"HSE06": -2.95, "DD-PBE0": -2.94, "r²SCAN": -3.24, "PBEsol": -2.56}, "principal_values_in_HSE06_MHz": [40.0, 34.6, 28.4]}, {"nucleus": "²⁹Si", "count": 2, "place_Å": "-3.08 -2.12 -1.44", "from_the_nearest_atom_with_the_most_spin_Å": 3.14, "neighbours": "4 N at 1.72 to 1.75 Å", "spin_on_each_atom": {"HSE06": 0.003, "DD-PBE0": 0.003, "r²SCAN": 0.003, "PBEsol": 0.004}, "spin_in_its_sphere_in_HSE06": {"s": 0.001, "p": 0.001, "d": 0.001}, "isotropic_a_MHz": {"HSE06": -12.7, "DD-PBE0": -12.7, "r²SCAN": -13.3, "PBEsol": -14.8}, "axial_b_MHz": {"HSE06": -0.96, "DD-PBE0": -0.96, "r²SCAN": -0.99, "PBEsol": -0.98}, "principal_values_in_HSE06_MHz": [-14.6, -11.9, -11.7], "axis_of_b_in_HSE06": "0.97 -0.02 0.23"}, {"nucleus": "¹⁴N", "count": 2, "place_Å": "1.72 -3.48 -1.48", "from_the_nearest_atom_with_the_most_spin_Å": 3.28, "neighbours": "3 Si at 1.72 to 1.78 Å", "spin_on_each_atom": {"HSE06": 0.028, "DD-PBE0": 0.028, "r²SCAN": 0.029, "PBEsol": 0.03}, "spin_in_its_sphere_in_HSE06": {"s": 0.002, "p": 0.011}, "isotropic_a_MHz": {"HSE06": 7.15, "DD-PBE0": 7.16, "r²SCAN": 7.64, "PBEsol": 7.75}, "core's_part_of_a_in_HSE06_MHz": -0.79, "axial_b_MHz": {"HSE06": 1.06, "DD-PBE0": 1.07, "r²SCAN": 1.2, "PBEsol": 1.1}, "principal_values_in_HSE06_MHz": [9.28, 6.12, 6.06], "axis_of_b_in_HSE06": "0.87 -0.36 -0.33", "quadrupole_coupling_eQVzz/h_MHz": {"HSE06": -2.48, "DD-PBE0": -2.48, "r²SCAN": -2.42, "PBEsol": -2.3}, "η_in_HSE06": 0.14}, {"nucleus": "¹⁴N", "count": 2, "place_Å": "-1.62 -1.21 1.42", "from_the_nearest_atom_with_the_most_spin_Å": 1.9, "neighbours": "3 Si at 1.72 to 1.90 Å", "spin_on_each_atom": {"HSE06": 0.042, "DD-PBE0": 0.042, "r²SCAN": 0.043, "PBEsol": 0.044}, "spin_in_its_sphere_in_HSE06": {"s": 0.002, "p": 0.018}, "isotropic_a_MHz": {"HSE06": 4.09, "DD-PBE0": 4.05, "r²SCAN": 6.63, "PBEsol": 2.94}, "core's_part_of_a_in_HSE06_MHz": -1.5, "axial_b_MHz": {"HSE06": 1.8, "DD-PBE0": 1.81, "r²SCAN": 1.91, "PBEsol": 1.8}, "principal_values_in_HSE06_MHz": [7.69, 2.42, 2.15], "axis_of_b_in_HSE06": "-0.32 0.94 0.15", "quadrupole_coupling_eQVzz/h_MHz": {"HSE06": -2.31, "DD-PBE0": -2.31, "r²SCAN": -2.24, "PBEsol": -2.12}, "η_in_HSE06": 0.33}, {"nucleus": "¹⁴N", "count": 2, "place_Å": "1.70 1.35 1.44", "from_the_nearest_atom_with_the_most_spin_Å": 3.77, "neighbours": "3 Si at 1.72 to 1.74 Å", "spin_on_each_atom": {"HSE06": 0.016, "DD-PBE0": 0.016, "r²SCAN": 0.016, "PBEsol": 0.017}, "spin_in_its_sphere_in_HSE06": {"s": 0.001, "p": 0.006}, "isotropic_a_MHz": {"HSE06": 2.14, "DD-PBE0": 2.13, "r²SCAN": 2.49, "PBEsol": 2.12}, "core's_part_of_a_in_HSE06_MHz": -0.43, "axial_b_MHz": {"HSE06": 0.55, "DD-PBE0": 0.56, "r²SCAN": 0.64, "PBEsol": 0.58}, "principal_values_in_HSE06_MHz": [3.24, 1.59, 1.58], "axis_of_b_in_HSE06": "0.48 0.81 0.33", "quadrupole_coupling_eQVzz/h_MHz": {"HSE06": -2.33, "DD-PBE0": -2.34, "r²SCAN": -2.26, "PBEsol": -2.17}, "η_in_HSE06": 0.12}, {"nucleus": "¹⁴N", "count": 2, "place_Å": "0.67 -1.31 -3.05", "from_the_nearest_atom_with_the_most_spin_Å": 3.23, "neighbours": "3 Si at 1.68 to 1.73 Å", "spin_on_each_atom": {"HSE06": 0.004, "DD-PBE0": 0.004, "r²SCAN": 0.004, "PBEsol": 0.005}, "spin_in_its_sphere_in_HSE06": {"s": 0.001, "p": 0.002}, "isotropic_a_MHz": {"HSE06": 1.78, "DD-PBE0": 1.78, "r²SCAN": 1.69, "PBEsol": 1.93}, "core's_part_of_a_in_HSE06_MHz": -0.12, "axial_b_MHz": {"HSE06": 0.23, "DD-PBE0": 0.23, "r²SCAN": 0.26, "PBEsol": 0.24}, "principal_values_in_HSE06_MHz": [2.25, 1.6, 1.5], "axis_of_b_in_HSE06": "0.04 0.59 0.81", "quadrupole_coupling_eQVzz/h_MHz": {"HSE06": -1.81, "DD-PBE0": -1.81, "r²SCAN": -1.74, "PBEsol": -1.68}, "η_in_HSE06": 0.26}], "agreement_between_methods": {"about": "Each is against HSE06. The overlap is 1 − Σ|s − s′|/Σ(|s| + |s′|) over all atoms, and is 1 where their spins are the same. The counts and the mean are over the shells above that have a principal value of 5 MHz or more in HSE06, and the mean is of the changes' sizes, in the principal value whose axis lies nearest to that of HSE06's largest. DD-PBE0 has nearly HSE06's share of exact exchange in this host, so their agreement is little test.", "DD-PBE0": {"overlap_of_the_atoms'_spins": 1.0, "shells_with_the_same_sign_of_a": "6 of 6", "same_strongest_shell": true, "mean_change_in_the_largest_principal_value_percent": 0}, "r²SCAN": {"overlap_of_the_atoms'_spins": 0.98, "shells_with_the_same_sign_of_a": "6 of 6", "same_strongest_shell": true, "mean_change_in_the_largest_principal_value_percent": 14}, "PBEsol": {"overlap_of_the_atoms'_spins": 0.95, "shells_with_the_same_sign_of_a": "6 of 6", "same_strongest_shell": true, "mean_change_in_the_largest_principal_value_percent": 13}}, "host_crystal": {"space_group": "P6_3/m", "primitive_cell_Å": ["0.0000 0.0000 -2.9061", "3.8027 -6.5865 0.0000", "-7.6055 0.0000 0.0000"], "supercell_matrix": [[0, 2, 1], [0, 1, -1], [-4, -1, 0]], "nearest_image_Å": 13.2}, "run_times": ["a rough start in PBEsol or PBEsol+U, an HSE06 relaxation, and the couplings in HSE06 and then in the three other methods, in VASP (167 atoms): 3,794 s on 16 vCPUs (AMD EPYC)."]}